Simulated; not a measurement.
{"defect": "a vacancy of As", "place": "8.1 Å into the InAs from interface 1, the upper cation-terminated (001) face of InAs under HfO₂", "stack": "HfO₂ on In-terminated InAs(001)", "series": ["the As vacancy in a stack of HfO₂ on In-terminated InAs(001), by its depth at interface 1, the upper cation-terminated (001) face of InAs under HfO₂"], "model": "The clean cell has 227 atoms and is 12.2 × 12.2 Å in the plane. It repeats 16 Å of InAs and 12 Å of amorphous HfO₂, with no vacuum. The cell is a periodic stack of 16 Å of InAs(001), at its own r²SCAN lattice in the plane, and 12 Å of amorphous HfO₂, of about 9.9 g/cm³. The channel's two faces have 35 In–O and 2 In–H bonds. The film has just enough oxygen to close every shell. The learned potentials NEP89 and PET-MAD melted the film and cooled it over about 160 ps, with restraints that kept the faces' chosen bonds, the layers and a small dipole, and kept it from crystallising. It was chosen from several such quenches for a clean gap and a weak field in the channel, in r²SCAN. r²SCAN made and undid 24 defects in it, to let it settle, and relaxed its atoms and its period. A real interface has many local structures, and this is only one model.", "method": "Plane-wave PAW DFT in our DFT code, with waves that fade out about a cutoff of 510 eV and end at 561, the one k-point (¼, ¼, ¼) and 0.01 eV of Gaussian smearing. The meta-GGA r²SCAN and the screened hybrid HSE06 each relaxed all the atoms, at a fixed lattice. The learned potential PET-MAD, which knows no charge, relaxed 68 starts near this site and proposed 34 forms. Rough neutral single points, and then the relaxed states' orbitals, suggested which charges could be stable with the Fermi level between about -0.2 and 1.2 eV on HSE06's scale below. No charge past ±4 was tried, nor past ±2 in a cell that differs from the clean one only by an O atom or an added H. r²SCAN relaxed the likeliest forms, and some that were built by rule, with the charge +3, +2, +1, 0, −1, −2, −3 or −4. In each charge that it held, it also relaxed any new form among the lowest two that another learned potential found from those forms and 32 or more distortions. That search had two rounds, whose starts and forms are counted together, repeats included. The second had more and other distortions, and handed up to twice as many forms to r²SCAN. HSE06 relaxed the lowest of them and further starts, with the charge +3, +2, +1, 0, −1, −2, −3 or −4. Each charge's lowest state was then solved again, in every functional, with a free spin and a search for lower electronic states. A charge counts only if it stays at the defect. Its periodic images are removed by this study's own solution of Komsa and Pasquarello's model, with a Gaussian charge and a fitted dipole between layers of calculated permittivity, lined up at the far atoms. As a check, HSE06 relaxed each state again in a cell of twice the area, without that search. A layer's band edges are calculated apart, in the same functional on a k-mesh, and lined up by the potential at its inner atoms. They are the bulk material's, and lack a thin layer's confinement, though a monolayer's are those of the lone sheet. A crystal's have r²SCAN's shift from spin–orbit coupling, which nothing else has, and a glass's lie in the tails of its bands. No energy has vibrations or temperature.", "known_errors": "Against 10 measured levels of dangling bonds at Si and SiC under SiO₂, HSE06 was 0.58 eV off on average (28% of the gap). That failed our check, as it did no better between like cases than predicting no change. On Si its +1/0 levels were on average 0.31 eV too low (28%), and its 0/−1 levels 0.13 eV too high (12%). On SiC those of a C adatom over a second-layer C, which may not be the measured centre, were 2.01 eV too high (62%). Against 46 measured levels of main-group defects in bulk crystals, placed in the middle of such stacks' channels, HSE06 gave a value for 43, and was 0.13 eV off on average (7% of the gap). That missed our marks, but beat predicting no change between like cases. Against 24 measured levels of transition metals placed likewise, HSE06 was 0.18 eV off on average (13% of the gap). That passed our check. Against 9 measured levels in insulators, which are less surely assigned, HSE06 gave a value for 7, and was 0.54 eV off on average (8% of the insulator's calculated gap), mostly too low. That missed our marks, but beat predicting no change between like cases. Against 36 measured valence offsets at insulators, HSE06 was 0.73 eV off on average (36% of their size), mostly too low. That missed our marks, but beat predicting no change between like cases. HSE06's isotropic hyperfine couplings were a median of 22% from 9 measured ones. That missed our marks, but beat predicting no change between like cases. A 4×4 k-mesh moved r²SCAN's formation energies of seven defects by up to 0.03 eV (about 1%) in a stack on Si that is 12 Å wide, and a Si vacancy's by 0.18 eV (about 5%) in one of 11 Å. The search for forms had one round unless the method says two, and it can miss a lower one, above all in a glass. After one round, a harder search put some charge over 0.1 eV lower in r²SCAN in 18 of 70 random defects, by 0.55 eV on average (19% of those formation energies) and up to 1.3. After two, a third round did so in 8 of 50 others, by 0.47 eV on average (23% of those formation energies) and up to 1.0. A state with fewer than two unpaired electrons had our DFT code's light search for lower electronic states, and its standard one lowered none of 180 such states. In 139 defects, VASP's r²SCAN levels on the same structures differed by 0.02 eV on average (0.8% of the first layer's HSE06 gap).", "notes": ["In HSE06 these atoms have left their sites in the clean stack, by up to 1.8 Å: in charge −3, In53. The energies and levels of such a charge include that rearrangement.", "A cell of twice the area moves HSE06's energy of charge −3 by +0.19 eV, so the values aren't converged to better than that.", "At a level outside the gap of InAs, one of the two charges would in time give its carrier to those bands. It stays at the defect here, since this thin cell's gap is wider or its own atoms hold it."], "conventions": "Edges, levels and orbitals count from each functional's own valence edge of InAs, where that layer comes nearest to the defect. A formation energy has the Fermi level there, and exchanges atoms with grey As. A solid element has its r²SCAN structure, with rVV10 for As, a dense k-mesh, and no spin unless it's Cr, Mn, Fe, Co or Ni. Atoms keep their numbers in the clean stack. The near atoms' places count from the defect's centre, with z across the layers. Each is at its periodic image nearest that, so a bond may cross the cell's edge. An IAO charge is an atom's charge in our DFT code's intrinsic atomic orbitals. A distortion includes any shift of whole layers against each other, which so small a cell can exaggerate.", "the_site_in_the_clean_stack_in_HSE06": {"atoms": [{"atom": "As47", "bonds_angstrom": ["In 2.642", "In 2.642", "In 2.653", "In 2.664"], "bond_angles_degrees": [107.4, 108.2, 108.4, 108.7, 111.1, 113.0], "iao_charge": -0.26}], "distances_between_its_neighbours_angstrom": [4.26, 4.29, 4.3, 4.3, 4.38, 4.42]}, "band_edges_eV": {"HSE06": {"InAs": {"valence": 0.0, "conduction": 0.25}, "amorphous HfO₂": {"valence": -2.56, "conduction": 3.0}}, "HISS": {"InAs": {"valence": 0.0, "conduction": 0.55}, "amorphous HfO₂": {"valence": -3.06, "conduction": 3.3}}, "TASK": {"InAs": {"valence": 0.0, "conduction": 0.57}, "amorphous HfO₂": {"valence": -2.13, "conduction": 3.19}}, "r²SCAN": {"InAs": {"valence": 0.0, "conduction": -0.02}, "amorphous HfO₂": {"valence": -2.03, "conduction": 2.42}}}, "lowest held charges as the Fermi level rises through the gap of InAs": {"HSE06": ["+3", "+1"], "HISS": ["+3", "+1"], "TASK": ["+1", "−1"], "r²SCAN": ["+1"]}, "charge_transition_levels": [{"charges": "+3/+2", "eV": {"HSE06": 0.36, "HISS": 0.5, "TASK": 0.06, "r²SCAN": 0.07}, "against InAs": {"over the conduction edge": ["HSE06", "r²SCAN"], "in the gap": ["HISS", "TASK"]}, "in_HSE06": {"both_charges_can_be_the_lowest": false, "mass_weighted_distortion_angstrom_root_u": 8.8, "from the edges of InAs, eV": {"over_valence": 0.36, "under_conduction": -0.11}, "from the edges of amorphous HfO₂, eV": {"over_valence": 2.92, "under_conduction": 2.64}, "at the fixed atoms of charge +3": {"vertical_level_eV": 0.8, "relaxation_energy_eV": 0.45}, "at the fixed atoms of charge +2": {"vertical_level_eV": -0.34, "relaxation_energy_eV": 0.7}, "eV in a cell of twice the area": 0.4}}, {"charges": "+3/+1", "eV": {"HSE06": 0.07, "HISS": 0.26, "TASK": -0.27, "r²SCAN": -0.18}, "against InAs": {"in the gap": ["HSE06", "HISS"], "under the valence edge": ["TASK", "r²SCAN"]}, "in_HSE06": {"both_charges_can_be_the_lowest": true, "mass_weighted_distortion_angstrom_root_u": 19.4, "note": "The two charges differ in their bonds, so the distortion and any relaxation energy include that rebonding, which may have a barrier.", "from the edges of InAs, eV": {"over_valence": 0.07, "under_conduction": 0.17}, "from the edges of amorphous HfO₂, eV": {"over_valence": 2.63, "under_conduction": 2.92}, "eV in a cell of twice the area": 0.1}}, {"charges": "+2/+1", "eV": {"HSE06": -0.22, "HISS": 0.02, "TASK": -0.6, "r²SCAN": -0.43}, "against InAs": {"under the valence edge": ["HSE06", "TASK", "r²SCAN"], "in the gap": ["HISS"]}, "in_HSE06": {"both_charges_can_be_the_lowest": false, "mass_weighted_distortion_angstrom_root_u": 12.9, "note": "The two charges differ in their bonds, so the distortion and any relaxation energy include that rebonding, which may have a barrier.", "from the edges of InAs, eV": {"over_valence": -0.22, "under_conduction": 0.46}, "from the edges of amorphous HfO₂, eV": {"over_valence": 2.34, "under_conduction": 3.21}, "at the fixed atoms of charge +2": {"vertical_level_eV": 0.54, "relaxation_energy_eV": 0.76}, "eV in a cell of twice the area": -0.2}}, {"charges": "+1/0", "eV": {"HSE06": 0.76, "HISS": 0.99, "TASK": 0.61, "r²SCAN": 0.49}, "against InAs": {"over the conduction edge": ["HSE06", "HISS", "TASK", "r²SCAN"]}, "in_HSE06": {"both_charges_can_be_the_lowest": false, "from the edges of InAs, eV": {"over_valence": 0.76, "under_conduction": -0.51}, "from the edges of amorphous HfO₂, eV": {"over_valence": 3.32, "under_conduction": 2.24}, "at the fixed atoms of charge +1": {"vertical_level_eV": 1.08, "relaxation_energy_eV": 0.32}, "at the fixed atoms of charge 0": {"vertical_level_eV": 0.31, "relaxation_energy_eV": 0.45}, "eV in a cell of twice the area": 0.86}}, {"charges": "+1/−1", "eV": {"HSE06": 0.67, "HISS": 0.9, "TASK": 0.49, "r²SCAN": 0.42}, "against InAs": {"over the conduction edge": ["HSE06", "HISS", "r²SCAN"], "in the gap": ["TASK"]}, "in_HSE06": {"both_charges_can_be_the_lowest": true, "mass_weighted_distortion_angstrom_root_u": 22.8, "note": "The two charges differ in their bonds, so the distortion and any relaxation energy include that rebonding, which may have a barrier.", "from the edges of InAs, eV": {"over_valence": 0.67, "under_conduction": -0.42}, "from the edges of amorphous HfO₂, eV": {"over_valence": 3.22, "under_conduction": 2.33}, "eV in a cell of twice the area": 0.65}}, {"charges": "0/−1", "eV": {"HSE06": 0.57, "HISS": 0.8, "TASK": 0.36, "r²SCAN": 0.36}, "against InAs": {"over the conduction edge": ["HSE06", "HISS", "r²SCAN"], "in the gap": ["TASK"]}, "in_HSE06": {"both_charges_can_be_the_lowest": false, "mass_weighted_distortion_angstrom_root_u": 18.0, "note": "The two charges differ in their bonds, so the distortion and any relaxation energy include that rebonding, which may have a barrier.", "from the edges of InAs, eV": {"over_valence": 0.57, "under_conduction": -0.33}, "from the edges of amorphous HfO₂, eV": {"over_valence": 3.13, "under_conduction": 2.42}, "at the fixed atoms of charge 0": {"vertical_level_eV": 0.91, "relaxation_energy_eV": 0.34}, "at the fixed atoms of charge −1": {"vertical_level_eV": 0.04, "relaxation_energy_eV": 0.53}, "eV in a cell of twice the area": 0.45}}, {"charges": "−1/−2", "eV": {"HSE06": 1.18, "HISS": 1.42, "TASK": 1.28, "r²SCAN": 0.92}, "against InAs": {"over the conduction edge": ["HSE06", "HISS", "TASK", "r²SCAN"]}, "in_HSE06": {"both_charges_can_be_the_lowest": false, "mass_weighted_distortion_angstrom_root_u": 3.8, "from the edges of InAs, eV": {"over_valence": 1.18, "under_conduction": -0.94}, "from the edges of amorphous HfO₂, eV": {"over_valence": 3.74, "under_conduction": 1.81}, "at the fixed atoms of charge −1": {"vertical_level_eV": 1.31, "relaxation_energy_eV": 0.13}, "at the fixed atoms of charge −2": {"vertical_level_eV": 1.03, "relaxation_energy_eV": 0.15}, "eV in a cell of twice the area": 1.23}}, {"charges": "−1/−3", "eV": {"HSE06": 1.09, "HISS": 1.28, "TASK": 1.16, "r²SCAN": 0.84}, "against InAs": {"over the conduction edge": ["HSE06", "HISS", "TASK", "r²SCAN"]}, "in_HSE06": {"both_charges_can_be_the_lowest": true, "mass_weighted_distortion_angstrom_root_u": 21.0, "note": "The two charges differ in their bonds, so the distortion and any relaxation energy include that rebonding, which may have a barrier.", "from the edges of InAs, eV": {"over_valence": 1.09, "under_conduction": -0.84}, "from the edges of amorphous HfO₂, eV": {"over_valence": 3.65, "under_conduction": 1.91}, "eV in a cell of twice the area": 1.18}}, {"charges": "−2/−3", "eV": {"HSE06": 1.0, "HISS": 1.13, "TASK": 1.03, "r²SCAN": 0.77}, "against InAs": {"over the conduction edge": ["HSE06", "HISS", "TASK", "r²SCAN"]}, "in_HSE06": {"both_charges_can_be_the_lowest": false, "mass_weighted_distortion_angstrom_root_u": 18.9, "note": "The two charges differ in their bonds, so the distortion and any relaxation energy include that rebonding, which may have a barrier.", "from the edges of InAs, eV": {"over_valence": 1.0, "under_conduction": -0.75}, "from the edges of amorphous HfO₂, eV": {"over_valence": 3.56, "under_conduction": 2.0}, "at the fixed atoms of charge −2": {"vertical_level_eV": 1.41, "relaxation_energy_eV": 0.41}, "at the fixed atoms of charge −3": {"vertical_level_eV": 0.65, "relaxation_energy_eV": 0.35}, "eV in a cell of twice the area": 1.13}}], "U = E(q+1) + E(q−1) − 2E(q), in eV, by q": {"+2": {"HSE06": -0.57, "HISS": -0.49, "TASK": -0.66, "r²SCAN": -0.51}, "+1": {"HSE06": 0.98, "HISS": 0.98, "TASK": 1.22, "r²SCAN": 0.92}, "0": {"HSE06": -0.19, "HISS": -0.2, "TASK": -0.25, "r²SCAN": -0.12}, "−1": {"HSE06": 0.61, "HISS": 0.63, "TASK": 0.92, "r²SCAN": 0.55}, "−2": {"HSE06": -0.18, "HISS": -0.3, "TASK": -0.25, "r²SCAN": -0.14}, "−3": {"r²SCAN": 0.69}}, "charge_states": [{"charge": "+3", "formation_energy_eV": {"HSE06": 2.01, "HISS": 1.91, "r²SCAN": 2.73}, "in_HSE06": {"net_spin_moment_mu_B": 0, "atoms": [{"atom": "In39", "bonds_angstrom": {"As28": 2.562, "As31": 2.58, "As44": 2.584}, "bond_angles_degrees": [117.2, 118.1, 120.3], "iao_charge": 0.39, "iao_charge_in_the_clean_stack": 0.26}, {"atom": "In53", "bonds_angstrom": {"As61": 2.575, "As42": 2.576, "As60": 2.581}, "bond_angles_degrees": [116.1, 118.9, 122.2], "iao_charge": 0.4, "iao_charge_in_the_clean_stack": 0.26}, {"atom": "In38", "bonds_angstrom": {"As32": 2.57, "As46": 2.574, "As29": 2.576}, "bond_angles_degrees": [118.0, 118.9, 119.7], "iao_charge": 0.4, "iao_charge_in_the_clean_stack": 0.26}, {"atom": "In56", "bonds_angstrom": {"As64": 2.578, "As48": 2.58, "As63": 2.595}, "bond_angles_degrees": [116.0, 120.3, 121.1], "iao_charge": 0.39, "iao_charge_in_the_clean_stack": 0.26}], "distances_across_the_defect_angstrom": {"In39–In53": 5.24, "In39–In38": 5.29, "In53–In38": 5.33, "In39–In56": 5.33, "In53–In56": 5.45, "In38–In56": 5.49}, "new_bonds_angstrom": {"In88–O95": 2.29}, "largest_move_of_a_host_atom_angstrom": {"within 5 Å": 0.64, "beyond": 0.36}, "localised_orbitals": [{"eV": 0.77, "spin": "both", "filling": 0.0, "share_on_the_near_atoms": 0.48, "largest_shares": {"In56": 0.11, "In53": 0.1, "In39": 0.06, "In38": 0.05}}, {"eV": 0.91, "spin": "both", "filling": 0.0, "share_on_the_near_atoms": 0.4, "largest_shares": {"In38": 0.07, "In39": 0.06, "In53": 0.06, "In56": 0.04}}, {"eV": 1.48, "spin": "both", "filling": 0.0, "share_on_the_near_atoms": 0.46, "largest_shares": {"In39": 0.13, "In38": 0.12, "As44": 0.03, "In36": 0.03}}], "included_correction_for_periodic_images_eV": 0.48, "near_atoms_angstrom": {"In39": [-1.87, -1.86, -1.89], "In53": [-2.0, 1.89, 1.76], "In38": [1.81, 1.93, -1.96], "In56": [1.86, -1.96, 1.91], "As61": [0.0, 3.1, 2.85], "As48": [3.01, -3.07, -0.11], "As60": [-3.09, -0.08, 3.01], "As28": [-3.08, 0.08, -3.05], "As32": [2.97, -0.03, -3.15], "As46": [3.07, 3.1, -0.04], "As31": [0.03, -3.04, -3.17], "As63": [-0.12, -3.11, 3.12], "As44": [-3.16, -3.1, -0.02], "As64": [3.2, -0.09, 3.08], "As29": [-0.09, 3.17, -3.18], "As42": [-3.21, 3.17, -0.12], "In70": [1.39, 1.37, 4.28]}}, "change of HSE06's formation energy in a cell of twice the area, eV": -0.02}, {"charge": "+2", "formation_energy_eV": {"HSE06": 2.37, "HISS": 2.41, "r²SCAN": 2.81}, "in_HSE06": {"net_spin_moment_mu_B": 1, "atoms": [{"atom": "In39", "bonds_angstrom": {"As28": 2.571, "As44": 2.59, "As31": 2.601}, "bond_angles_degrees": [116.0, 116.8, 117.4], "iao_charge": 0.35, "iao_charge_in_the_clean_stack": 0.26}, {"atom": "In53", "bonds_angstrom": {"As61": 2.639, "As42": 2.644, "As60": 2.653}, "bond_angles_degrees": [105.8, 108.4, 111.7], "iao_charge": 0.16, "iao_charge_in_the_clean_stack": 0.26}, {"atom": "In38", "bonds_angstrom": {"As46": 2.577, "As32": 2.583, "As29": 2.583}, "bond_angles_degrees": [116.4, 117.4, 119.4], "iao_charge": 0.37, "iao_charge_in_the_clean_stack": 0.26}, {"atom": "In56", "bonds_angstrom": {"As64": 2.584, "As48": 2.588, "As63": 2.6}, "bond_angles_degrees": [114.5, 119.7, 119.7], "iao_charge": 0.35, "iao_charge_in_the_clean_stack": 0.26}], "distances_across_the_defect_angstrom": {"In39–In53": 4.47, "In53–In38": 4.65, "In53–In56": 4.8, "In39–In38": 5.08, "In39–In56": 5.09, "In38–In56": 5.29}, "new_bonds_angstrom": {"In88–O95": 2.37}, "largest_move_of_a_host_atom_angstrom": {"within 5 Å": 0.52, "beyond": 0.28}, "hirshfeld_spins": {"In53": 0.37, "In39": 0.07, "In56": 0.07, "As60": 0.06}, "hyperfine_couplings_MHz": [{"atom": "In53", "isotope": "In-115", "isotropic": 1632.8, "principal_values": [1533.5, 1535.2, 1829.8]}, {"atom": "As60", "isotope": "As-75", "isotropic": 64.3, "principal_values": [43.5, 46.8, 102.6]}, {"atom": "As61", "isotope": "As-75", "isotropic": 60.0, "principal_values": [44.0, 48.1, 87.7]}, {"atom": "In56", "isotope": "In-115", "isotropic": 35.5, "principal_values": [20.5, 20.8, 65.3]}], "localised_orbitals": [{"eV": -0.25, "spin": "up", "filling": 1.0, "share_on_the_near_atoms": 0.73, "largest_shares": {"In53": 0.31, "As60": 0.07, "In56": 0.06, "In39": 0.06}}, {"eV": 0.51, "spin": "down", "filling": 0.0, "share_on_the_near_atoms": 0.66, "largest_shares": {"In53": 0.23, "In56": 0.09, "In39": 0.07, "In38": 0.06}}, {"eV": 1.23, "spin": "up", "filling": 0.0, "share_on_the_near_atoms": 0.39, "largest_shares": {"In38": 0.11, "In39": 0.08, "In22": 0.03, "As13": 0.02}}, {"eV": 1.39, "spin": "up", "filling": 0.0, "share_on_the_near_atoms": 0.56, "largest_shares": {"In56": 0.2, "In53": 0.08, "In39": 0.05, "As48": 0.04}}], "included_correction_for_periodic_images_eV": 0.22, "near_atoms_angstrom": {"In53": [-1.61, 1.48, 1.33], "In39": [-1.81, -1.74, -1.77], "In56": [1.78, -1.88, 1.84], "In38": [1.74, 1.89, -1.87], "As61": [-0.05, 3.03, 2.78], "As60": [-3.03, -0.04, 2.97], "As48": [3.01, -3.07, -0.1], "As32": [2.96, -0.02, -3.12], "As28": [-3.09, 0.09, -3.04], "As31": [0.02, -3.01, -3.12], "As46": [3.09, 3.1, -0.04], "As63": [-0.12, -3.11, 3.11], "As44": [-3.15, -3.1, -0.02], "As42": [-3.15, 3.11, -0.07], "As64": [3.19, -0.09, 3.07], "As29": [-0.09, 3.17, -3.16], "In70": [1.4, 1.4, 4.24]}}, "change of HSE06's formation energy in a cell of twice the area, eV": 0.02}, {"charge": "+1", "formation_energy_eV": {"HSE06": 2.15, "HISS": 2.42, "r²SCAN": 2.37}, "in_HSE06": {"net_spin_moment_mu_B": 0, "atoms": [{"atom": "In39", "bonds_angstrom": {"As28": 2.659, "As44": 2.688, "As31": 2.789, "In53": 3.139}, "bond_angles_degrees": [97.7, 98.1, 98.1, 101.9, 103.8, 150.8], "iao_charge": 0.14, "iao_charge_in_the_clean_stack": 0.26}, {"atom": "In53", "bonds_angstrom": {"As60": 2.695, "As42": 2.697, "As61": 2.751, "In39": 3.139}, "bond_angles_degrees": [94.8, 98.3, 101.0, 104.1, 106.5, 147.6], "iao_charge": 0.13, "iao_charge_in_the_clean_stack": 0.26}, {"atom": "In38", "bonds_angstrom": {"As32": 2.576, "As46": 2.579, "As29": 2.585}, "bond_angles_degrees": [116.2, 118.4, 119.9], "iao_charge": 0.37, "iao_charge_in_the_clean_stack": 0.26}, {"atom": "In56", "bonds_angstrom": {"As48": 2.582, "As64": 2.588, "As63": 2.601}, "bond_angles_degrees": [114.2, 119.8, 120.5], "iao_charge": 0.36, "iao_charge_in_the_clean_stack": 0.26}], "distances_across_the_defect_angstrom": {"In39–In53": 3.14, "In53–In38": 4.49, "In39–In38": 4.52, "In39–In56": 4.53, "In53–In56": 4.61, "In38–In56": 5.37}, "new_bonds_angstrom": {"In39–In53": 3.14}, "largest_move_of_a_host_atom_angstrom": {"within 5 Å": 0.58, "beyond": 0.21}, "localised_orbitals": [{"eV": 1.31, "spin": "both", "filling": 0.0, "share_on_the_near_atoms": 0.37, "largest_shares": {"In38": 0.09, "In39": 0.06, "In53": 0.05, "In22": 0.03}}, {"eV": 1.48, "spin": "both", "filling": 0.0, "share_on_the_near_atoms": 0.53, "largest_shares": {"In56": 0.14, "In38": 0.08, "In53": 0.06, "In39": 0.05}}, {"eV": 1.57, "spin": "both", "filling": 0.0, "share_on_the_near_atoms": 0.4, "largest_shares": {"In38": 0.07, "In56": 0.06, "In39": 0.05, "In53": 0.03}}], "included_correction_for_periodic_images_eV": 0.06, "near_atoms_angstrom": {"In53": [-1.55, 1.13, 1.01], "In39": [-1.49, -1.13, -1.17], "In56": [1.8, -1.93, 1.84], "In38": [1.77, 1.92, -1.91], "As61": [-0.12, 2.86, 2.6], "As31": [-0.08, -2.79, -2.91], "As60": [-3.02, -0.06, 2.94], "As28": [-3.06, 0.05, -2.97], "As44": [-3.07, -3.01, -0.07], "As32": [2.98, -0.01, -3.12], "As48": [3.04, -3.09, -0.11], "As42": [-3.11, 3.05, -0.07], "As46": [3.11, 3.11, -0.05], "As64": [3.2, -0.11, 3.05], "As63": [-0.11, -3.15, 3.1], "As29": [-0.09, 3.18, -3.17], "In70": [1.38, 1.4, 4.18]}}, "change of HSE06's formation energy in a cell of twice the area, eV": 0.04, "higher_forms_without_the_electronic_search": {"r²SCAN": [{"eV_higher": 0.06, "net_spin_moment_mu_B": 0, "new_bonds_angstrom": {"In38–In53": 3.18}}, {"eV_higher": 0.09, "net_spin_moment_mu_B": 0, "new_bonds_angstrom": {"In39–In56": 3.21}}, {"eV_higher": 0.19, "net_spin_moment_mu_B": 0, "new_bonds_angstrom": {"In38–In39": 3.23}}, {"eV_higher": 0.23, "net_spin_moment_mu_B": 0}]}}, {"charge": "0", "formation_energy_eV": {"HSE06": 2.92, "HISS": 3.42, "r²SCAN": 2.86}, "in_HSE06": {"net_spin_moment_mu_B": 1, "atoms": [{"atom": "In39", "bonds_angstrom": {"As28": 2.65, "As44": 2.665, "As31": 2.742, "In53": 3.209}, "bond_angles_degrees": [94.9, 101.5, 101.8, 105.0, 107.1, 142.7], "iao_charge": 0.16, "iao_charge_in_the_clean_stack": 0.26}, {"atom": "In53", "bonds_angstrom": {"As42": 2.718, "As61": 2.776, "As60": 2.815, "In39": 3.209}, "bond_angles_degrees": [92.1, 93.9, 96.3, 98.8, 105.1, 157.7], "iao_charge": 0.1, "iao_charge_in_the_clean_stack": 0.26}, {"atom": "In38", "bonds_angstrom": {"As46": 2.651, "As29": 2.669, "As32": 2.706}, "bond_angles_degrees": [102.2, 103.3, 108.6], "iao_charge": 0.16, "iao_charge_in_the_clean_stack": 0.26}, {"atom": "In56", "bonds_angstrom": {"As48": 2.58, "As64": 2.592, "As63": 2.607}, "bond_angles_degrees": [114.7, 119.8, 119.9], "iao_charge": 0.36, "iao_charge_in_the_clean_stack": 0.26}], "distances_across_the_defect_angstrom": {"In39–In53": 3.21, "In53–In38": 3.41, "In39–In38": 4.01, "In53–In56": 4.51, "In39–In56": 4.62, "In38–In56": 4.77}, "new_bonds_angstrom": {"In39–In53": 3.21}, "largest_move_of_a_host_atom_angstrom": {"within 5 Å": 0.78, "beyond": 0.21}, "hirshfeld_spins": {"In38": 0.23, "In39": 0.15, "In53": 0.06, "As46": 0.05}, "hyperfine_couplings_MHz": [{"atom": "In38", "isotope": "In-115", "isotropic": 2474.4, "principal_values": [2409.5, 2414.7, 2599.0]}, {"atom": "In39", "isotope": "In-115", "isotropic": 1633.2, "principal_values": [1590.7, 1599.2, 1709.8]}, {"atom": "In53", "isotope": "In-115", "isotropic": -382.4, "principal_values": [-408.0, -395.1, -344.3]}, {"atom": "As44", "isotope": "As-75", "isotropic": 184.4, "principal_values": [173.0, 177.2, 203.0]}], "localised_orbitals": [{"eV": 0.37, "spin": "up", "filling": 1.0, "share_on_the_near_atoms": 0.63, "largest_shares": {"In38": 0.19, "In39": 0.13, "In53": 0.06, "As46": 0.05}}, {"eV": 0.88, "spin": "down", "filling": 0.0, "share_on_the_near_atoms": 0.54, "largest_shares": {"In38": 0.15, "In39": 0.11, "In53": 0.06, "As46": 0.04}}, {"eV": 1.21, "spin": "up", "filling": 0.0, "share_on_the_near_atoms": 0.4, "largest_shares": {"In53": 0.07, "In39": 0.06, "In38": 0.05, "In56": 0.04}}, {"eV": 1.29, "spin": "down", "filling": 0.0, "share_on_the_near_atoms": 0.39, "largest_shares": {"In38": 0.06, "In39": 0.05, "In53": 0.05, "In56": 0.05}}], "included_correction_for_periodic_images_eV": 0.0, "near_atoms_angstrom": {"In53": [-1.31, 1.16, 0.8], "In39": [-1.55, -1.27, -1.27], "In38": [1.28, 1.57, -1.37], "In56": [1.83, -1.92, 1.82], "As61": [-0.1, 2.89, 2.61], "As60": [-2.9, 0.01, 2.82], "As31": [-0.07, -2.85, -2.95], "As32": [2.84, 0.06, -2.98], "As28": [-3.07, 0.05, -3.0], "As42": [-3.07, 3.03, -0.09], "As46": [3.06, 3.06, -0.09], "As44": [-3.1, -3.06, -0.07], "As48": [3.06, -3.11, -0.11], "As29": [-0.04, 3.13, -3.09], "As63": [-0.09, -3.15, 3.08], "As64": [3.22, -0.11, 3.04], "In70": [1.42, 1.42, 4.16]}}, "change of HSE06's formation energy in a cell of twice the area, eV": 0.14, "higher_forms_without_the_electronic_search": {"r²SCAN": [{"eV_higher": 0.11, "net_spin_moment_mu_B": 1, "new_bonds_angstrom": {"In39–In56": 3.18}}, {"eV_higher": 0.15, "net_spin_moment_mu_B": 1, "new_bonds_angstrom": {"In38–In53": 3.2}}]}}, {"charge": "−1", "formation_energy_eV": {"HSE06": 3.49, "HISS": 4.21, "r²SCAN": 3.22}, "in_HSE06": {"net_spin_moment_mu_B": 0, "atoms": [{"atom": "In39", "bonds_angstrom": {"As44": 2.674, "As31": 2.701, "As28": 2.815, "In56": 3.118}, "bond_angles_degrees": [94.7, 96.0, 101.8, 104.0, 107.7, 148.7], "iao_charge": 0.13, "iao_charge_in_the_clean_stack": 0.26}, {"atom": "In53", "bonds_angstrom": {"As61": 2.652, "As42": 2.667, "As60": 2.882, "In38": 3.111}, "bond_angles_degrees": [96.8, 97.3, 98.8, 105.0, 105.6, 148.1], "iao_charge": 0.16, "iao_charge_in_the_clean_stack": 0.26}, {"atom": "In38", "bonds_angstrom": {"As46": 2.656, "As29": 2.676, "As32": 2.819, "In53": 3.111}, "bond_angles_degrees": [96.9, 97.6, 100.8, 104.6, 106.7, 146.2], "iao_charge": 0.13, "iao_charge_in_the_clean_stack": 0.26}, {"atom": "In56", "bonds_angstrom": {"As48": 2.662, "As63": 2.683, "As64": 2.839, "In39": 3.118}, "bond_angles_degrees": [93.3, 98.5, 101.6, 101.9, 111.8, 148.0], "iao_charge": 0.17, "iao_charge_in_the_clean_stack": 0.26}, {"atom": "In1", "bonds_angstrom": {"O105": 2.141, "O103": 2.196, "As14": 2.588, "As9": 2.707}, "bond_angles_degrees": [72.9, 92.0, 109.9, 110.5, 123.8, 138.6], "iao_charge": 0.73, "iao_charge_in_the_clean_stack": 0.76}, {"atom": "O193", "bonds_angstrom": {"Hf146": 2.008, "Hf115": 2.044}, "bond_angles_degrees": [108.9], "iao_charge": -0.8, "iao_charge_in_the_clean_stack": -0.81}], "distances_across_the_defect_angstrom": {"In53–In38": 3.11, "In39–In56": 3.12, "In39–In53": 3.81, "In39–In38": 3.94, "In53–In56": 4.01, "In38–In56": 4.06}, "new_bonds_angstrom": {"In38–In53": 3.11, "In39–In56": 3.12}, "broken_bonds_angstrom": {"In1–O193": 2.83}, "largest_move_of_a_host_atom_angstrom": {"within 5 Å": 0.67, "beyond": 0.34}, "localised_orbitals": [{"eV": 0.11, "spin": "both", "filling": 1.0, "share_on_the_near_atoms": 0.64, "largest_shares": {"In38": 0.1, "In39": 0.09, "In56": 0.07, "In53": 0.06}}, {"eV": 1.27, "spin": "both", "filling": 0.0, "share_on_the_near_atoms": 0.39, "largest_shares": {"In56": 0.08, "In39": 0.07, "In67": 0.06, "As75": 0.03}}, {"eV": 1.41, "spin": "both", "filling": 0.0, "share_on_the_near_atoms": 0.46, "largest_shares": {"In53": 0.11, "In38": 0.07, "In56": 0.04, "As42": 0.04}}], "included_correction_for_periodic_images_eV": 0.02, "near_atoms_angstrom": {"In53": [-1.16, 1.62, 0.94], "In39": [-1.11, -1.61, -1.09], "In38": [1.11, 1.64, -1.19], "In56": [1.1, -1.7, 1.11], "As28": [-2.8, -0.08, -2.74], "As60": [-2.82, 0.09, 2.73], "As32": [2.76, 0.09, -2.87], "As64": [2.94, -0.28, 2.74], "As61": [0.01, 3.11, 2.79], "As31": [0.04, -3.02, -3.08], "As48": [3.01, -3.09, -0.11], "As46": [3.05, 3.08, -0.08], "As63": [-0.1, -3.14, 3.04], "As44": [-3.09, -3.1, -0.07], "As42": [-3.09, 3.14, -0.1], "As29": [0.01, 3.16, -3.09], "In70": [1.49, 1.39, 4.11], "As14": [2.95, 2.98, -6.12], "In1": [4.83, 4.03, -7.56], "O103": [5.76, 2.07, -7.92], "As9": [6.03, -6.18, -6.19], "O193": [3.01, 5.3, -9.31], "O105": [5.51, 4.01, -9.59], "Hf115": [1.31, 5.78, -10.33], "Hf146": [4.6, 5.71, -10.47]}}, "change of HSE06's formation energy in a cell of twice the area, eV": 0.02, "higher_forms_without_the_electronic_search": {"HSE06": [{"eV_higher": 0.11, "net_spin_moment_mu_B": 0, "new_bonds_angstrom": {"In38–In53": 3.04, "In39–In53": 3.01}}], "r²SCAN": [{"eV_higher": 0.1, "net_spin_moment_mu_B": 0, "new_bonds_angstrom": {"In38–In53": 3.05, "In39–In53": 3.02}}, {"eV_higher": 0.15, "net_spin_moment_mu_B": 0, "new_bonds_angstrom": {"In38–In56": 3.18, "In39–In53": 3.06}}]}}, {"charge": "−2", "formation_energy_eV": {"HSE06": 4.67, "HISS": 5.64, "r²SCAN": 4.14}, "in_HSE06": {"net_spin_moment_mu_B": 1, "atoms": [{"atom": "In39", "bonds_angstrom": {"As44": 2.711, "As31": 2.733, "As28": 2.806, "In56": 3.182}, "bond_angles_degrees": [94.1, 96.2, 102.3, 102.6, 103.4, 151.2], "iao_charge": 0.07, "iao_charge_in_the_clean_stack": 0.26}, {"atom": "In53", "bonds_angstrom": {"As61": 2.664, "As42": 2.695, "As60": 2.881, "In38": 3.073}, "bond_angles_degrees": [96.3, 96.6, 99.8, 103.8, 104.0, 149.9], "iao_charge": 0.16, "iao_charge_in_the_clean_stack": 0.26}, {"atom": "In38", "bonds_angstrom": {"As46": 2.678, "As29": 2.687, "As32": 2.814, "In53": 3.073}, "bond_angles_degrees": [95.9, 97.9, 102.4, 104.0, 105.4, 146.5], "iao_charge": 0.11, "iao_charge_in_the_clean_stack": 0.26}, {"atom": "In56", "bonds_angstrom": {"As63": 2.711, "As48": 2.715, "As64": 2.802, "In39": 3.182}, "bond_angles_degrees": [92.4, 99.3, 99.4, 102.3, 106.1, 151.4], "iao_charge": 0.1, "iao_charge_in_the_clean_stack": 0.26}, {"atom": "In1", "bonds_angstrom": {"O105": 2.147, "O103": 2.19, "As14": 2.588, "As9": 2.702}, "bond_angles_degrees": [72.7, 92.5, 109.9, 110.6, 124.3, 138.2], "iao_charge": 0.72, "iao_charge_in_the_clean_stack": 0.76}, {"atom": "O193", "bonds_angstrom": {"Hf146": 2.007, "Hf115": 2.04}, "bond_angles_degrees": [109.1], "iao_charge": -0.8, "iao_charge_in_the_clean_stack": -0.81}], "distances_across_the_defect_angstrom": {"In53–In38": 3.07, "In39–In56": 3.18, "In39–In53": 3.65, "In39–In38": 3.76, "In53–In56": 3.8, "In38–In56": 3.93}, "new_bonds_angstrom": {"In38–In53": 3.07, "In39–In56": 3.18}, "broken_bonds_angstrom": {"In1–O193": 2.85}, "largest_move_of_a_host_atom_angstrom": {"within 5 Å": 0.7, "beyond": 0.35}, "hirshfeld_spins": {"In56": 0.14, "In39": 0.11, "In67": 0.06, "As28": 0.04}, "hyperfine_couplings_MHz": [{"atom": "In56", "isotope": "In-115", "isotropic": 2174.9, "principal_values": [2140.7, 2153.1, 2230.8]}, {"atom": "In39", "isotope": "In-115", "isotropic": 1965.8, "principal_values": [1942.7, 1953.5, 2001.3]}, {"atom": "In67", "isotope": "In-115", "isotropic": 1009.4, "principal_values": [993.9, 999.4, 1035.1]}, {"atom": "In38", "isotope": "In-115", "isotropic": 189.3, "principal_values": [180.8, 182.1, 204.9]}], "localised_orbitals": [{"eV": 0.31, "spin": "up", "filling": 1.0, "share_on_the_near_atoms": 0.64, "largest_shares": {"In38": 0.1, "In39": 0.1, "In56": 0.07, "In53": 0.06}}, {"eV": 0.37, "spin": "down", "filling": 1.0, "share_on_the_near_atoms": 0.64, "largest_shares": {"In39": 0.1, "In38": 0.1, "In56": 0.07, "In53": 0.05}}, {"eV": 1.08, "spin": "up", "filling": 1.0, "share_on_the_near_atoms": 0.5, "largest_shares": {"In56": 0.12, "In39": 0.1, "In67": 0.06, "As64": 0.04}}, {"eV": 1.4, "spin": "down", "filling": 0.0, "share_on_the_near_atoms": 0.4, "largest_shares": {"In56": 0.08, "In39": 0.07, "In67": 0.05, "In38": 0.04}}, {"eV": 1.5, "spin": "up", "filling": 0.0, "share_on_the_near_atoms": 0.46, "largest_shares": {"In53": 0.12, "In38": 0.07, "As42": 0.04, "In56": 0.04}}, {"eV": 1.55, "spin": "down", "filling": 0.0, "share_on_the_near_atoms": 0.46, "largest_shares": {"In53": 0.11, "In38": 0.06, "In56": 0.05, "As42": 0.04}}], "included_correction_for_periodic_images_eV": 0.13, "near_atoms_angstrom": {"In53": [-1.12, 1.54, 0.93], "In39": [-1.11, -1.47, -1.12], "In56": [1.09, -1.54, 1.18], "In38": [1.08, 1.59, -1.21], "As60": [-2.82, 0.06, 2.73], "As32": [2.76, 0.07, -2.88], "As28": [-2.87, -0.08, -2.81], "As64": [3.0, -0.27, 2.79], "As61": [0.02, 3.09, 2.78], "As48": [2.97, -3.06, -0.06], "As46": [3.03, 3.04, -0.1], "As31": [0.02, -3.01, -3.08], "As44": [-3.06, -3.07, -0.11], "As42": [-3.07, 3.09, -0.1], "As63": [-0.07, -3.14, 3.04], "As29": [0.0, 3.16, -3.11], "In70": [1.52, 1.4, 4.1], "As14": [2.94, 2.99, -6.13], "In1": [4.84, 4.03, -7.55], "O103": [5.76, 2.08, -7.92], "As9": [6.02, -6.18, -6.18], "O193": [3.0, 5.31, -9.31], "O105": [5.5, 4.01, -9.59], "Hf115": [1.3, 5.79, -10.33], "Hf146": [4.59, 5.71, -10.46]}}, "change of HSE06's formation energy in a cell of twice the area, eV": 0.06}, {"charge": "−3", "formation_energy_eV": {"HSE06": 5.67, "HISS": 6.77, "r²SCAN": 4.91}, "in_HSE06": {"net_spin_moment_mu_B": 0, "atoms": [{"atom": "In39", "bonds_angstrom": {"As28": 2.663, "As44": 2.672, "As31": 2.761, "In53": 2.867}, "bond_angles_degrees": [101.7, 102.3, 107.4, 108.9, 110.9, 124.4], "iao_charge": 0.12, "iao_charge_in_the_clean_stack": 0.26}, {"atom": "In53", "bonds_angstrom": {"In56": 2.852, "In39": 2.867, "In38": 2.871, "As61": 2.999}, "bond_angles_degrees": [89.4, 93.7, 94.5, 97.2, 103.5, 161.2], "iao_charge": -0.07, "iao_charge_in_the_clean_stack": 0.26}, {"atom": "In38", "bonds_angstrom": {"As46": 2.662, "As29": 2.681, "As32": 2.733, "In53": 2.871}, "bond_angles_degrees": [100.6, 102.7, 107.4, 108.1, 114.1, 122.7], "iao_charge": 0.11, "iao_charge_in_the_clean_stack": 0.26}, {"atom": "In56", "bonds_angstrom": {"As64": 2.658, "As63": 2.676, "As48": 2.712, "In53": 2.852}, "bond_angles_degrees": [101.0, 105.6, 106.1, 108.3, 114.3, 121.9], "iao_charge": 0.12, "iao_charge_in_the_clean_stack": 0.26}, {"atom": "In1", "bonds_angstrom": {"O105": 2.156, "O103": 2.189, "As14": 2.587, "As9": 2.701}, "bond_angles_degrees": [72.3, 93.4, 109.2, 111.1, 124.3, 138.4], "iao_charge": 0.71, "iao_charge_in_the_clean_stack": 0.76}, {"atom": "O193", "bonds_angstrom": {"Hf146": 2.007, "Hf115": 2.037}, "bond_angles_degrees": [109.3], "iao_charge": -0.8, "iao_charge_in_the_clean_stack": -0.81}, {"atom": "As42", "bonds_angstrom": {"In34": 2.617, "In37": 2.627, "In50": 2.635}, "bond_angles_degrees": [101.4, 102.9, 103.6], "iao_charge": -0.3, "iao_charge_in_the_clean_stack": -0.26}, {"atom": "As60", "bonds_angstrom": {"In52": 2.634, "In66": 2.648, "In71": 2.652}, "bond_angles_degrees": [98.6, 103.0, 104.9], "iao_charge": -0.27, "iao_charge_in_the_clean_stack": -0.26}], "distances_across_the_defect_angstrom": {"In53–In56": 2.85, "In39–In53": 2.87, "In53–In38": 2.87, "In39–In38": 4.03, "In39–In56": 4.2, "In38–In56": 4.29}, "new_bonds_angstrom": {"In38–In53": 2.87, "In39–In53": 2.87, "In53–In56": 2.85}, "broken_bonds_angstrom": {"In1–O193": 2.84, "As42–In53": 3.54, "In53–As60": 3.15}, "largest_move_of_a_host_atom_angstrom": {"within 5 Å": 1.76, "beyond": 0.33}, "localised_orbitals": [{"eV": 0.63, "spin": "both", "filling": 1.0, "share_on_the_near_atoms": 0.65, "largest_shares": {"In38": 0.16, "In53": 0.12, "In56": 0.07, "As29": 0.05}}, {"eV": 0.69, "spin": "both", "filling": 1.0, "share_on_the_near_atoms": 0.65, "largest_shares": {"In39": 0.15, "In53": 0.13, "In56": 0.08, "As28": 0.06}}], "included_correction_for_periodic_images_eV": 0.38, "near_atoms_angstrom": {"In53": [-0.45, 0.47, 0.67], "In39": [-1.56, -1.29, -1.3], "In38": [1.26, 1.6, -1.34], "In56": [1.4, -1.45, 1.67], "As61": [-0.11, 2.8, 2.53], "As60": [-2.78, 0.04, 2.74], "As32": [2.85, 0.07, -2.96], "As42": [-2.92, 2.94, 0.06], "As31": [-0.06, -2.88, -2.99], "As48": [2.93, -2.97, 0.02], "As28": [-3.1, 0.05, -3.01], "As46": [3.1, 3.06, -0.09], "As44": [-3.1, -3.09, -0.08], "As29": [-0.01, 3.18, -3.09], "As63": [-0.04, -3.19, 3.12], "As64": [3.27, -0.17, 3.06], "In70": [1.51, 1.45, 4.08], "In52": [-4.5, -1.53, 1.51], "In71": [-1.57, -1.53, 4.5], "In34": [-4.58, 1.67, -1.52], "In37": [-1.67, 4.59, -1.56], "In66": [-4.48, 1.41, 4.24], "In50": [-4.56, 4.53, 1.37], "As14": [2.92, 3.04, -6.13], "In1": [4.83, 4.05, -7.55], "O103": [5.75, 2.11, -7.93], "As9": [6.0, -6.16, -6.17], "O193": [2.99, 5.32, -9.32], "O105": [5.49, 4.03, -9.6], "Hf115": [1.29, 5.8, -10.33], "Hf146": [4.58, 5.72, -10.47]}}, "change of HSE06's formation energy in a cell of twice the area, eV": 0.19, "higher_forms_without_the_electronic_search": {"HSE06": [{"eV_higher": 0.21, "net_spin_moment_mu_B": 0, "new_bonds_angstrom": {"In38–In53": 3.18, "In39–In56": 3.2, "In53–In56": 3.25}, "broken_bonds_angstrom": {"In1–O193": 2.95}}], "r²SCAN": [{"eV_higher": 0.16, "net_spin_moment_mu_B": 0, "new_bonds_angstrom": {"In38–In53": 3.17, "In39–In56": 3.19}, "broken_bonds_angstrom": {"In1–O193": 2.78}}]}}], "to_add_to_HSE06's_formation_energies_eV": {"with As from InAs that is in equilibrium with the element In": -0.72}, "HSE06's levels beyond that range, without the electronic search, eV": {"−3/−4": 1.78}, "agreement_of_the_functionals": {"formation_energies_of_one_sign": "7 of 7"}, "run_times": ["r²SCAN relaxation in our DFT code, 31 runs (226 to 227 atoms): 182 to 2,140 s each on 16 vCPUs (AMD EPYC, AMD EPYC 9755, Intel Xeon, Intel Xeon 6975P-C).", "search of the defect's forms with the learned potential PET-MAD, 2 runs (226 atoms): 153 to 200 s each on 16 vCPUs (Intel Xeon).", "r²SCAN single point with a search for lower states in our DFT code, 9 runs (226 to 227 atoms): 218 to 861 s each on 32 vCPUs (AMD EPYC, Intel Xeon).", "r²SCAN rough single points on the proposed forms in our DFT code, 7 runs (226 atoms): 165 to 429 s each on 16 vCPUs (AMD EPYC, Intel Xeon, Intel Xeon 6975P-C).", "r²SCAN relaxation in our DFT code, 30 runs (226 atoms): 304 to 1,433 s each on 32 vCPUs (AMD EPYC, AMD EPYC 9755, Intel Xeon).", "relaxations with a learned potential, and not DFT, 16 runs (226 atoms): 5 to 15 s each on one shared H100.", "HSE06 relaxation in our DFT code (227 atoms): 31 s on one H200.", "HSE06 single point with a search for lower states in our DFT code (227 atoms): 84 s on one H200.", "HSE06 relaxation in our DFT code, 14 runs (226 atoms): 539 to 4,687 s each on 32 vCPUs (AMD EPYC, AMD EPYC 9755, Intel Xeon).", "HSE06 single point with a search for lower states in our DFT code, 18 runs (226 atoms): 71 to 124 s each on one H100.", "HISS single point with a search for lower states in our DFT code, 7 runs (226 atoms): 97 to 131 s each on one H100.", "HISS single point with a search for lower states in our DFT code (227 atoms): 124 s on one H200.", "TASK single point with a search for lower states in our DFT code, 7 runs (226 atoms): 23 to 49 s each on one H100.", "TASK single point with a search for lower states in our DFT code (227 atoms): 225 s on 32 vCPUs (AMD EPYC).", "r²SCAN relaxation in our DFT code (227 atoms): 18 s on one H100.", "HSE06 relaxation in our DFT code (454 atoms): 1,822 s on 60 vCPUs (AMD EPYC).", "HSE06 relaxation in our DFT code, 7 runs (453 atoms): 77 to 206 s each on one H100."]}